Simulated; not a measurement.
{"formula": "La2BiO5", "space_group": "C2", "property": "band gap", "method": {"name": "HSE06, without phonons or spin–orbit coupling, but for the values that name the coupling", "program": "dft", "known_error": "In our tests on 150 semiconductors to which it gave 1 to 4 eV, HSE06 missed the measured gap by 0.3 eV on average, and was up to about 1 eV too narrow in ionic ones."}, "notes": ["HSE06's band edges were sought on its k-mesh, at points where the ground state's bands lie at or near their edges, and where its own levels pointed to a narrower gap. So a place that symmetry doesn't fix is usually taken from those bands, and is only rough.", "The change that spin–orbit coupling makes to the gap is from HSE06 made self-consistent with it.", "Coordinates of k are in the reciprocal axes of the conventional cell."], "values": {"band_gap_eV": 2.01, "gap_type": "indirect", "valence_top_at": "near k = (0.46, 0.92, −0.4)", "conduction_bottom_at": "zone-boundary point k = (0, 1, 0)", "least_direct_gap_eV": 2.49, "least_direct_gap_at": "near k = (0.2, 1, −0.2)", "band_gap_with_spin_orbit_eV": 2.02, "least_direct_gap_with_spin_orbit_eV": 2.45}, "structure": {"cell": {"a": 5.684, "b": 17.008, "c": 5.613, "beta": 93.78}, "sites": [["La", "2a", 0, 0, 0], ["La", "2a", 0, 0.3247, 0], ["La", "2a", 0, 0.6618, 0], ["La", "2b", 0, 0.1633, 0.5], ["Bi", "2b", 0, 0.5115, 0.5], ["Bi", "2b", 0, 0.8074, 0.5], ["O", "4c", 0.1603, 0.4259, 0.7337], ["O", "4c", 0.2351, 0.7451, 0.2616], ["O", "4c", 0.2383, 0.585, 0.7373], ["O", "4c", 0.2495, 0.2531, 0.2447], ["O", "4c", 0.248, 0.5518, 0.2616]], "relaxed_in": "r²SCAN", "starting_structure": "a calculated one from the Alexandria database"}, "ground_state": {"method": "r²SCAN", "program": "dft", "energy_above_hull_meV_per_atom": 109, "band_gap_eV": 1.31, "band_gap_with_spin_orbit_eV": 1.32, "magnetic_order": "none"}, "run_times": {"this_property": ["HSE06 single point with band energies, 2 runs (16 atoms): 21 s (12 k-points, bands at 3 k-points) and 60 s (60 k-points, bands at 4 k-points) on 16 vCPUs (AMD EPYC).", "HSE06+SOC single point with band energies (16 atoms, 12 k-points, bands at 3 k-points): 2.2 min on 16 vCPUs (AMD EPYC).", "Together these used 56 vCPU-minutes."]}}